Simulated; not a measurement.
{"material": "amorphous SiO₂/largely crystalline HfO₂ with an oxide layer of 50% Nb and 50% Y", "family": "dipole layers between amorphous silica and largely crystalline hafnia", "design": {"dopant": "Nb", "codopant": "Y", "share": 50}, "added_cations_1e14_per_cm2": {"Nb": 3.63, "Y": 3.63}, "method": "Learned potentials made this structure. NEP89 quenched the two films, and PET-MAD relaxed them, and then, with every mass set to 25 u, melted the middle of the stack at 5000 K, held it at 3200 K for 4.5 ps, cooled it to 1400 K in 9 ps and then to 100 K, and relaxed it. r²SCAN at 500 eV (PAW, Γ point, dipole correction) then relaxed it for up to 12 steps, towards 0.12 eV/Å. Atoms tagged 0 stayed where the potentials put them, and those tagged 2 moved as one body. The undoped stacks' and crystalline oxides' values were calculated beforehand in the DFT code, with the same PAW files. A threshold shift is the vacuum step of a blank, which is the same stack with a layer of HfO₂, less this stack's.", "check_against_measurements": "This method missed its check: for six elements, differences between mean shifts were 0.32 V off, where 0.25 was allowed and predicting no change gives 0.44. That supports a large change's direction, and not its size. The other quantities are unchecked. No measured shift was compared for Nb. Measured with Y alone, in other stacks: −0.14 V for 0.1 nm of its oxide, and −0.22 V for 0.7 nm (Zheng et al., IEEE Transactions on Electron Devices, 2022).", "limits": "There is no silicon channel, gate metal or fixed charge, and the layer was put at the interface by hand. The potentials have no explicit long-range electrostatics. PET-MAD's energies favour large dipoles more than r²SCAN's do, so it probably exaggerates differences between layers. The slab's free faces can set its gap. The melt's height is fixed by an assumed volume for each oxide, which the added thickness mostly repeats.", "note": "This is one small glass. Its step scatters from glass to glass by 0.6 to 1.2 V, depending on the layer, so only the mean of many is a prediction. A state's shares are as the DFT code divides it among the atoms, and another division would give other shares.", "zero_of_the_shifts": "The blank only adds HfO₂ to HfO₂, which should shift nothing, yet its vacuum step lies 0.26 ± 0.05 V from that of the stack with no layer, for an unknown cause. So the zero of these shifts is unsure by about that much, and those from the blank were mostly more negative than the measured ones. This layer's mean shift is negative from the blank and positive from the stack with no layer, so the calculation doesn't show which way it moves a threshold.", "threshold_shift_of_all_cells_V": {"mean": -0.158, "standard_error": 0.061, "cells": 126, "mean_from_the_stack_with_no_layer": 0.104}, "r2SCAN": {"vacuum_step_hafnia_less_silica_eV": -1.983, "slab_gap_eV": 2.654, "highest_filled_state_shares": {"O": 0.94, "Si": 0.03, "Hf": 0.0, "Nb": 0.0, "Y": 0.03}, "lowest_empty_state_shares": {"O": 0.32, "Si": 0.0, "Hf": 0.03, "Nb": 0.64, "Y": 0.0}, "threshold_shift_V": -0.016, "largest_force_left_eV_per_angstrom": 0.071, "dopants": {"Nb": {"effective_coordination_number": 4.25, "oxygen_bond_angstrom": 1.888, "share_of_its_oxygens_on_Si": 0.29, "share_of_its_oxygens_on_Hf": 0.53}, "Y": {"effective_coordination_number": 4.4, "oxygen_bond_angstrom": 2.195, "share_of_its_oxygens_on_Si": 0.62, "share_of_its_oxygens_on_Hf": 0.25}}, "Si_O_Si_bridges": 41, "oxygens_on_one_Si": 14, "O_O_bonds": 0}, "HSE06_on_that_structure": {"vacuum_step_hafnia_less_silica_eV": -2.102, "slab_gap_eV": 3.775}, "structure_from_the_learned_potentials": {"cell_angstrom": [10.5, 10.5, 30.0], "elements": "O O O O Si O O Si O O O Si O O Si O O Si O O O O O O O O O O Si O Si O Si O O Si O Si O O O O Si O Si O O Si O O Si Si Si O O Si O O O O O Si Si O Si Si O Si Si Si O O O O O O O O O O O Hf Hf O Hf Hf O O O O O O O O O O O O O Hf O Hf O Hf O O O Hf O O O O Hf O O O O O Hf O Hf O Hf Hf Hf Hf Hf Hf Hf Hf O O O Hf Hf O O Hf O O O Hf O Hf O O O O O O Nb Y O O O O O O O Nb Y Nb O Y O O Nb Y", "tags": "101111010100111100110011010010011000100010010101010101110000000101001001112111112221212111222121222222121211122211112212112111112122122222221112111111111111111111111111", "positions_angstrom": [[1.231, 1.897, 10.188], [8.316, 8.392, 5.663], [5.484, 1.508, 12.59], [0.156, 2.724, 12.395], [1.371, 1.855, 11.8], [9.52, 3.013, 15.793], [6.318, 6.711, 5.484], [4.286, 2.143, 11.664], [1.421, 1.264, 5.738], [6.576, 1.314, 10.187], [6.534, 1.057, 6.163], [5.37, 5.598, 6.176], [5.67, 9.424, 10.596], [4.509, 5.468, 9.913], [7.074, 9.121, 11.39], [4.997, 3.481, 11.201], [9.181, 1.003, 5.804], [1.27, 0.757, 9.035], [2.495, 7.27, 17.122], [4.872, 10.423, 17.011], [0.269, 9.429, 5.939], [5.67, 9.144, 5.971], [7.114, 7.913, 12.392], [2.925, 7.329, 9.178], [2.613, 5.385, 7.779], [2.822, 2.457, 12.279], [7.86, 4.992, 8.34], [8.038, 2.604, 7.521], [5.411, 5.033, 11.166], [3.978, 0.631, 5.939], [2.709, 4.539, 6.395], [9.483, 6.372, 9.973], [0.789, 7.36, 13.418], [3.137, 3.019, 6.692], [5.168, 0.045, 8.236], [8.206, 8.943, 8.563], [1.129, 9.821, 9.717], [0.126, 0.5, 6.322], [1.202, 4.577, 5.803], [2.591, 0.856, 8.108], [0.934, 5.129, 15.913], [9.595, 8.329, 7.985], [6.825, 8.054, 6.246], [0.513, 7.41, 11.853], [2.78, 1.459, 6.607], [4.036, 1.055, 10.462], [8.992, 4.563, 6.001], [6.927, 1.375, 11.793], [10.44, 6.802, 6.01], [1.669, 1.979, 16.444], [10.389, 5.257, 6.483], [1.512, 10.31, 13.958], [3.793, 6.082, 8.62], [0.33, 0.461, 14.858], [9.352, 3.838, 10.39], [4.382, 9.455, 14.281], [3.939, 5.173, 5.507], [8.042, 10.459, 7.998], [7.034, 8.044, 7.875], [0.086, 0.824, 7.934], [4.993, 6.322, 7.577], [9.786, 8.22, 6.369], [7.77, 4.099, 6.991], [8.195, 8.871, 10.165], [9.235, 4.966, 9.21], [5.326, 0.306, 9.805], [6.305, 4.276, 6.332], [5.329, 0.082, 6.613], [9.254, 3.453, 11.998], [7.97, 1.132, 6.886], [10.423, 5.112, 8.118], [1.321, 8.731, 14.065], [2.137, 6.375, 13.74], [9.82, 3.403, 20.813], [5.748, 7.06, 24.462], [9.805, 7.083, 20.837], [4.607, 3.56, 20.898], [8.516, 6.682, 16.928], [1.839, 10.424, 20.548], [3.352, 3.684, 17.171], [8.511, 1.808, 22.699], [1.791, 8.805, 24.088], [4.377, 0.056, 22.988], [7.39, 3.904, 17.48], [9.625, 3.558, 22.988], [5.839, 5.395, 20.421], [5.789, 5.303, 22.506], [4.589, 8.405, 18.798], [5.814, 10.092, 14.421], [7.108, 3.775, 20.346], [8.19, 7.054, 24.514], [2.938, 0.056, 24.512], [3.262, 5.306, 22.7], [5.229, 2.363, 15.977], [0.498, 7.058, 24.46], [4.822, 5.119, 18.696], [5.748, 3.556, 24.463], [0.541, 8.804, 22.503], [2.939, 3.556, 24.516], [1.79, 5.306, 24.088], [8.19, 0.055, 24.512], [7.043, 8.805, 24.089], [4.241, 8.261, 15.463], [1.791, 1.804, 24.088], [1.826, 7.045, 20.346], [0.539, 5.306, 22.502], [2.534, 1.89, 19.004], [8.654, 3.416, 19.121], [4.74, 7.038, 20.957], [3.262, 1.807, 22.699], [8.513, 8.805, 22.699], [8.51, 5.307, 22.698], [8.914, 10.492, 18.915], [10.129, 8.773, 18.759], [10.182, 1.839, 18.569], [7.582, 10.455, 12.173], [8.19, 3.557, 24.515], [5.789, 1.798, 22.506], [5.478, 4.015, 17.04], [0.538, 1.797, 22.504], [3.468, 1.479, 17.218], [4.996, 2.432, 18.571], [7.042, 1.804, 24.09], [5.849, 8.65, 20.311], [0.838, 8.723, 20.451], [3.263, 3.713, 19.341], [0.932, 1.698, 20.388], [0.65, 5.412, 20.384], [4.376, 3.557, 22.992], [5.92, 1.932, 20.339], [2.939, 7.055, 24.513], [5.79, 8.804, 22.505], [1.819, 3.639, 20.727], [9.627, 0.057, 22.987], [7.042, 5.306, 24.09], [3.262, 8.806, 22.698], [0.498, 3.558, 24.458], [4.377, 7.058, 22.989], [5.749, 0.057, 24.461], [0.498, 0.056, 24.46], [7.491, 9.121, 19.148], [8.754, 7.178, 18.771], [9.612, 5.258, 18.964], [9.627, 7.056, 22.986], [9.796, 0.148, 20.768], [6.942, 5.35, 11.19], [2.407, 10.133, 17.519], [1.846, 5.071, 18.619], [9.063, 4.64, 13.077], [4.241, 5.534, 15.625], [3.947, 6.619, 13.951], [9.314, 5.298, 15.429], [7.985, 2.482, 12.204], [8.746, 0.408, 16.877], [1.332, 0.37, 12.459], [5.199, 0.066, 20.685], [7.606, 1.502, 19.357], [9.929, 6.884, 14.11], [7.094, 6.8, 19.884], [10.382, 1.557, 16.361], [0.923, 7.75, 9.721], [3.648, 8.829, 17.302], [3.104, 0.004, 14.44], [6.61, 0.705, 15.967], [4.724, 5.649, 12.617], [4.16, 8.336, 13.098], [2.42, 5.419, 16.828], [8.653, 6.526, 11.977]]}, "structure_after_r2SCAN": {"cell_angstrom": [10.5, 10.5, 30.0], "elements": "O O O O Si O O Si O O O Si O O Si O O Si O O O O O O O O O O Si O Si O Si O O Si O Si O O O O Si O Si O O Si O O Si Si Si O O Si O O O O O Si Si O Si Si O Si Si Si O O O O O O O O O O O Hf Hf O Hf Hf O O O O O O O O O O O O O Hf O Hf O Hf O O O Hf O O O O Hf O O O O O Hf O Hf O Hf Hf Hf Hf Hf Hf Hf Hf O O O Hf Hf O O Hf O O O Hf O Hf O O O O O O Nb Y O O O O O O O Nb Y Nb O Y O O Nb Y", "tags": "101111010100111100110011010010011000100010010101010101110000000101001001112111112221212111222121222222121211122211112212112111112122122222221112111111111111111111111111", "positions_angstrom": [[1.246, 1.917, 10.168], [8.316, 8.392, 5.663], [5.511, 1.516, 12.581], [0.174, 2.727, 12.384], [1.395, 1.87, 11.776], [9.352, 2.92, 15.586], [6.318, 6.711, 5.484], [4.306, 2.144, 11.655], [1.421, 1.264, 5.738], [6.583, 1.307, 10.168], [6.534, 1.057, 6.163], [5.37, 5.598, 6.176], [5.669, 9.43, 10.605], [4.492, 5.423, 9.894], [7.071, 9.121, 11.391], [5.048, 3.458, 11.174], [9.181, 1.003, 5.804], [1.27, 0.757, 9.035], [2.427, 7.204, 16.873], [4.765, 10.362, 16.831], [0.269, 9.429, 5.939], [5.67, 9.144, 5.971], [7.1, 7.918, 12.399], [2.955, 7.34, 9.187], [2.613, 5.385, 7.779], [2.842, 2.473, 12.27], [7.86, 4.992, 8.34], [8.038, 2.604, 7.521], [5.427, 5.016, 11.124], [3.978, 0.631, 5.939], [2.709, 4.539, 6.395], [9.477, 6.376, 9.955], [0.78, 7.303, 13.386], [3.137, 3.019, 6.692], [5.168, 0.045, 8.236], [8.206, 8.943, 8.563], [1.131, 9.823, 9.718], [0.126, 0.5, 6.322], [1.202, 4.577, 5.803], [2.591, 0.856, 8.108], [0.798, 5.003, 15.815], [9.595, 8.329, 7.985], [6.825, 8.054, 6.246], [0.523, 7.356, 11.821], [2.78, 1.459, 6.607], [4.044, 1.052, 10.465], [8.992, 4.563, 6.001], [6.944, 1.373, 11.766], [10.44, 6.802, 6.01], [1.531, 1.953, 16.253], [10.389, 5.257, 6.483], [1.474, 10.264, 13.873], [3.793, 6.082, 8.62], [0.24, 0.367, 14.726], [9.365, 3.831, 10.377], [4.322, 9.398, 14.153], [3.939, 5.173, 5.507], [8.042, 10.459, 7.998], [7.034, 8.044, 7.875], [0.086, 0.824, 7.934], [4.993, 6.322, 7.577], [9.786, 8.22, 6.369], [7.77, 4.099, 6.991], [8.188, 8.852, 10.168], [9.235, 4.966, 9.21], [5.328, 0.303, 9.799], [6.305, 4.276, 6.332], [5.329, 0.082, 6.613], [9.269, 3.443, 11.974], [7.97, 1.132, 6.886], [10.423, 5.112, 8.118], [1.335, 8.682, 13.989], [2.102, 6.296, 13.728], [9.703, 3.335, 20.61], [5.646, 6.981, 24.26], [9.684, 7.007, 20.637], [4.486, 3.484, 20.699], [8.344, 6.651, 16.764], [1.726, 10.354, 20.348], [3.247, 3.614, 16.963], [8.408, 1.73, 22.498], [1.688, 8.727, 23.886], [4.275, -0.022, 22.787], [7.274, 3.855, 17.278], [9.522, 3.48, 22.787], [5.72, 5.315, 20.218], [5.687, 5.224, 22.304], [4.424, 8.374, 18.651], [5.762, 10.014, 14.257], [6.994, 3.699, 20.149], [8.088, 6.976, 24.312], [2.836, -0.022, 24.311], [3.159, 5.228, 22.499], [5.123, 2.298, 15.797], [0.395, 6.98, 24.258], [4.71, 5.032, 18.5], [5.646, 3.477, 24.262], [0.438, 8.726, 22.301], [2.836, 3.477, 24.314], [1.688, 5.227, 23.886], [8.087, -0.023, 24.31], [6.94, 8.726, 23.888], [4.228, 8.191, 15.322], [1.688, 1.725, 23.886], [1.694, 6.983, 20.162], [0.436, 5.228, 22.3], [2.406, 1.822, 18.788], [8.529, 3.34, 18.924], [4.626, 6.952, 20.76], [3.159, 1.729, 22.498], [8.41, 8.727, 22.497], [8.408, 5.229, 22.496], [8.795, 10.412, 18.72], [10.006, 8.706, 18.558], [10.066, 1.772, 18.38], [7.609, 10.458, 12.148], [8.087, 3.479, 24.314], [5.686, 1.72, 22.304], [5.36, 3.982, 16.815], [0.436, 1.719, 22.302], [3.35, 1.43, 16.989], [4.863, 2.352, 18.378], [6.939, 1.726, 23.888], [5.725, 8.57, 20.122], [0.714, 8.662, 20.248], [3.153, 3.631, 19.137], [0.821, 1.63, 20.182], [0.534, 5.337, 20.176], [4.273, 3.479, 22.79], [5.797, 1.858, 20.122], [2.836, 6.977, 24.312], [5.687, 8.725, 22.304], [1.704, 3.565, 20.523], [9.525, -0.022, 22.785], [6.939, 5.227, 23.888], [3.159, 8.728, 22.497], [0.396, 3.48, 24.256], [4.274, 6.98, 22.787], [5.646, -0.021, 24.26], [0.395, -0.022, 24.258], [7.37, 9.057, 18.972], [8.626, 7.119, 18.59], [9.498, 5.184, 18.754], [9.525, 6.978, 22.785], [9.685, 0.071, 20.571], [6.949, 5.367, 11.15], [2.272, 10.078, 17.299], [1.764, 5.034, 18.44], [9.044, 4.641, 13.032], [4.232, 5.475, 15.508], [3.922, 6.592, 13.869], [9.197, 5.23, 15.321], [7.998, 2.477, 12.188], [8.636, 0.336, 16.7], [1.358, 0.367, 12.39], [5.092, -0.007, 20.502], [7.481, 1.428, 19.144], [9.91, 6.864, 14.077], [6.956, 6.726, 19.672], [10.253, 1.502, 16.184], [0.948, 7.749, 9.706], [3.533, 8.794, 17.128], [3.061, -0.034, 14.394], [6.522, 0.656, 15.796], [4.725, 5.612, 12.563], [4.043, 8.3, 12.968], [2.315, 5.349, 16.648], [8.65, 6.546, 11.936]]}, "run_times": ["melt and quench of 2 cells with the learned potential PET-MAD, 64 runs (168 atoms): 2,430 to 6,181 s each on 4 vCPUs (AMD EPYC, Intel Xeon).", "r²SCAN relaxation, 128 runs (168 atoms): 105 to 1,023 s each on 16 vCPUs (AMD EPYC, Intel Xeon).", "HSE06 single point, 4 runs (168 atoms): 433 to 1,474 s each on 16 vCPUs (AMD EPYC, Intel Xeon)."]}